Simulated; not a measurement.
{"formula": "Ba5Ni", "space_group": "Cm", "property": "electric field gradients and quadrupole couplings", "method": {"name": "r²SCAN", "program": "our DFT code", "known_error": "In our tests on 74 crystals, none a known magnet or with a U, 83 quadrupole couplings lay typically 10% from the measured ones, but small ones can be far off, and in four salts with nearly degenerate d orbitals Fe's Mössbauer splittings were mostly 1.6 to 3 times too large."}, "notes": ["The gradients are for atoms at rest. Vzz is the tensor's principal value of largest size. A coupling is the size of eQVzz/h, for the isotope's tabulated quadrupole moment Q (Stone, IAEA, INDC(NDS)-0833, 2021). A site's number counts its element's sites in the structure's order.", "The gradient at Ni is less sure than the known error says. In our repeats of gradients over 0.3 × 10²¹ V/m² that passed our other checks, our DFT code's and VASP's sizes differed by over a quarter at 17 of 48 sites of Ni and 12 of 44 of Ir, against 4% of all others.", "The gradients are those of the magnetic state, whose order, uneven filling of the orbitals or slight distortion can give a site a gradient or an asymmetry that the structure's symmetry forbids. Where it makes a site's atoms differ, the largest is given. An NQR line leaves out the hyperfine field of that order, which would split it.", "The remaining notes are on the crystal's structure and ground state.", "r²SCAN can give a metal moments that are too large, or that the real one lacks, and can choose the wrong order."], "caution": "Some of these results are doubtful; see the notes after them.", "values": {"sites": {"Ba1": {"Vzz_1e21_V_per_m2": -4.32, "asymmetry": 0.46, "isotope": "137Ba", "quadrupole_coupling_size_MHz": 24.6, "highest_NQR_line_MHz": 12.7}, "Ba2": {"Vzz_1e21_V_per_m2": 4.91, "asymmetry": 0.61, "Vzz_axis": "at 79° to its shortest bond (to Ni)", "isotope": "137Ba", "quadrupole_coupling_size_MHz": 28.0, "highest_NQR_line_MHz": 14.9}, "Ba3": {"Vzz_1e21_V_per_m2": -2.24, "asymmetry": 0.27, "Vzz_axis": "at 36° to its shortest bond (to Ni)", "isotope": "137Ba", "quadrupole_coupling_size_MHz": 12.8, "highest_NQR_line_MHz": 6.46}, "Ba4": {"Vzz_1e21_V_per_m2": -2.48, "asymmetry": 1.0, "isotope": "137Ba", "quadrupole_coupling_size_MHz": 14.2, "highest_NQR_line_MHz": 8.17}, "Ba5": {"Vzz_1e21_V_per_m2": -8.34, "asymmetry": 0.96, "Vzz_axis": "along c", "isotope": "137Ba", "quadrupole_coupling_size_MHz": 47.6, "highest_NQR_line_MHz": 27.2}, "Ni": {"Vzz_1e21_V_per_m2": -3.95, "asymmetry": 0.02, "isotope": "61Ni", "quadrupole_coupling_size_MHz": 15.5, "highest_NQR_line_MHz": 7.73}}}, "structure": {"cell": {"a": 14.93, "b": 4.188, "c": 10.494, "beta": 104.07}, "sites": [["Ba", "2a", 0, 0, 0], ["Ba", "2a", 0.0984, 0, 0.4115], ["Ba", "2a", 0.2955, 0, 0.2195], ["Ba", "2a", 0.3948, 0, 0.6018], ["Ba", "2a", 0.7059, 0, 0.7853], ["Ni", "2a", 0.753, 0, 0.4794]], "relaxed_in": "r²SCAN", "starting_structure": "a calculated one from the Alexandria database"}, "ground_state": {"method": "r²SCAN", "program": "our DFT code", "energy_above_hull_meV_per_atom": 86, "magnetic_order": "ferrimagnetic"}, "notes_on_the_results": {"notes": ["At Ni, a coarser mesh of k-points may change the gradient by up to a quarter, or by 0.04 × 10²¹ V/m² where it is small.", "Where the asymmetry is near 1, Vzz's sign and axis say little."]}, "run_times": {"this_property": ["Our DFT code, r²SCAN single point with electric field gradients (6 atoms, 1,440 k-points, spin-polarised): 21 min on 32 vCPUs (AMD EPYC).", "Our DFT code, r²SCAN single point with electric field gradients (6 atoms, 675 k-points, spin-polarised): 14 min on 16 vCPUs (AMD EPYC).", "Together these used 15 vCPU-hours."]}}